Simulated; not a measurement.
{"property": "charge levels of a point defect", "host": "rutile TiO₂", "formula": "TiO2", "space_group": "P4_2/mnm", "defect": "a vacancy of Ti", "symbol": "v_Ti", "method": "The defects' values and the gaps are calculated by DFT, and not measured. The main ones are the hybrid HSE06's, with r²SCAN's beside them where those were obtained. The program is the DFT code, a plane-wave PAW code, at 420 eV, with one mean-value k-point in each supercell. In every functional the cell is held at r²SCAN's lattice, and the host's sites and the distances between them are r²SCAN's. At each charge r²SCAN relaxed many starts in the small cell (sites, bonds made or broken, spins and random moves), and the best of those in the main cell. HSE06 then relaxed the best few at the charges that might be stable, with further starts where a carrier might settle on one atom. Charged cells have Kumagai and Oba's correction (Phys. Rev. B 89, 195205), by our own code, with the static permittivity. Band edges are the perfect crystal's in the same functional, a hybrid's from a coarse mesh plus r²SCAN's change to a fine one, and they aren't shifted to the measured gap. As a check of the size, r²SCAN's lowest structures were relaxed again in the large cell. There is no spin–orbit coupling, dispersion term or vibrational energy. Each run's spin is collinear and fixed. Open shells with no net spin were tried only on dangling bonds in a covalent crystal, or where some moments had turned over by themselves. Holes on separate anions were mostly tried only with parallel spins, so their net spin is undecided.", "known_error": "Against 60 measured levels of pairs, most of them in Si and none a deep one in an oxide, this method's HSE06 missed by 0.09 eV on average and by at most 0.42, so close levels or spins may be in the wrong order, and 14 of the 60 came out metastable or at or beyond a band's edge. Against 18 measured binding energies HSE06 missed by 0.21 eV on average and by at most 0.74, nearly always binding too strongly. Other functionals' values weren't checked against measurements. Levels in wide-gap oxides and nitrides are probably less sure, since they move with the share of exact exchange. The large cell moved about 95% of r²SCAN's levels and bindings by 0.09 eV or less, though it tends to move a layered host's further. Searching 61 defects again, with three times the random moves, found a lower state in HSE06 for 5 of them, by 0.2 to 0.5 eV, and at 7 of 183 stable charges.", "definitions": "Each charge has the lowest sites, shape and spin that were found for it, so a level may join states on unlike sites. Levels are thermodynamic. Stable charges, structures and unlabelled values are HSE06's. A level at or just beyond an edge is of a localised state, and may lie inside the real gap, above all where HSE06's is too narrow. Another functional's values are for the same charges, from its own valence band, and may lie outside its own gap. They're left out where no such state was obtained in it, or its lowest isn't counted. A state isn't counted if a carrier has over 30% of its weight spread on the far half of the atoms, so shallow, hydrogen-like levels are missing, and such a donor or acceptor shows as charged across the gap. Nor is one in which the host breaks down at an extreme charge, by joining its anions with more holes than the parts bring or by further atoms leaving their sites, though most that have a milder charge's shape do count, as do most pairs with v_O at +2. Such states weren't searched in full. A state's energy is its cell's less the perfect cell's, with its electrons exchanged at the valence band's top and no reservoir for its atoms. Its nearest atoms are in Å from its middle. An atom's moment is the spin in its share of the cell, which can be a neighbour's dangling bond's. A small v is a vacancy.", "notes_with_values_in_HSE06_unless_they_name_another_method": ["Some of these results are doubtful; see the notes after them."], "band_gap_eV": {"HSE06": 3.38, "r2SCAN": 2.22}, "stable_charges_in_HSE06": [0, -4], "charge_transition_levels": [{"transition": "(0/-4)", "above_valence_band_eV": {"HSE06": 1.07, "r2SCAN": 0.31, "r2SCAN_in_the_large_cell": 0.35}, "below_conduction_band_in_HSE06_eV": 2.31}], "levels_of_metastable_charges_between": [{"transition": "(0/-1)", "above_valence_band_eV": {"HSE06": 1.39, "r2SCAN": 0.64, "r2SCAN_in_the_large_cell": 0.67}, "below_conduction_band_in_HSE06_eV": 1.99}, {"transition": "(-1/-2)", "above_valence_band_eV": {"HSE06": 1.24, "r2SCAN": 0.56, "r2SCAN_in_the_large_cell": 0.48}, "below_conduction_band_in_HSE06_eV": 2.15}, {"transition": "(-2/-3)", "above_valence_band_eV": {"HSE06": 1.35, "r2SCAN": 0.38}, "below_conduction_band_in_HSE06_eV": 2.03}, {"transition": "(-3/-4)", "above_valence_band_eV": {"HSE06": 0.32, "r2SCAN": -0.36}, "below_conduction_band_in_HSE06_eV": 3.07}], "states": [{"method": "HSE06", "charge": 0, "stable_for_fermi_levels_eV": [0.0, 1.07], "net_spin_μB": 2, "structure": "One O lies between the sites, with 1 O at 1.18 Å. A 6-fold site of Ti is empty, 1.11 Å from the O. A 3-fold site of O is empty, 1.27 Å from the O. The two empty sites are 1.95 Å apart. Of the host's other atoms, these have drawn apart: Ti–O from 1.95 to 2.63 Å. Its largest moments, in μB, are 1.04 on O and 0.84 on O.", "energy_eV": {"HSE06": 2512.097}, "of_which_Kumagai_Oba_correction_eV": 0, "nearest_atoms": ["O -0.35 0.27 0.13", "O -0.55 1.37 0.52", "O 2.05 -1.14 0.67", "O 1.54 1.27 2.30", "O 1.62 1.27 -1.04", "O -0.38 -0.69 2.39", "Ti 0.79 0.52 -2.45", "Ti -1.90 -2.20 -0.79", "O -2.56 -1.10 0.65", "O -2.50 -1.05 -2.22", "O -0.75 -2.82 -2.23", "O 1.95 -1.07 -2.28", "O -0.77 -2.84 0.63"], "next_state_found": {"method": "HSE06", "higher_by_eV": {"HSE06": 1.01}, "net_spin_μB": 2, "structure": "One O lies between the sites, with 1 O at 1.29 Å and 1 Ti at 2.41 Å. A 6-fold site of Ti is empty, 1.57 Å from the O. A 3-fold site of O is empty, 1.14 Å from the O. The two empty sites are 1.98 Å apart. Its largest moments, in μB, are 0.83 on O, 0.61 on O and 0.38 on O."}}, {"method": "HSE06", "charge": -1, "stable_for_fermi_levels_eV": null, "net_spin_μB": 1, "structure": "One O lies between the sites, with 1 O at 1.29 Å and 1 Ti at 2.24 Å. A 6-fold site of Ti is empty, 1.69 Å from the O. A 3-fold site of O is empty, 1.08 Å from the O. The two empty sites are 1.98 Å apart. Its largest moments, in μB, are 0.55 on O and 0.39 on O.", "energy_eV": {"HSE06": 2513.488}, "of_which_Kumagai_Oba_correction_eV": 0.207}, {"method": "HSE06", "charge": -2, "stable_for_fermi_levels_eV": null, "net_spin_μB": 0, "structure": "One O lies between the sites, with 1 O at 1.44 Å and 2 Ti at 1.95 to 2.14 Å. A 6-fold site of Ti is empty, 2.83 Å from the O. A 3-fold site of O is empty, 1.00 Å from the O. The two empty sites are 1.95 Å apart.", "energy_eV": {"HSE06": 2514.725}, "of_which_Kumagai_Oba_correction_eV": 0.342}, {"method": "HSE06", "charge": -3, "stable_for_fermi_levels_eV": null, "net_spin_μB": 1, "structure": "A 6-fold site of Ti is empty. Its largest moments, in μB, are 0.87 on O.", "energy_eV": {"HSE06": 2516.075}, "of_which_Kumagai_Oba_correction_eV": 0.538}, {"method": "HSE06", "charge": -4, "stable_for_fermi_levels_eV": [1.07, 3.38], "net_spin_μB": 0, "structure": "A 6-fold site of Ti is empty.", "energy_eV": {"HSE06": 2516.39}, "of_which_Kumagai_Oba_correction_eV": 0.646, "nearest_atoms": ["O 1.48 1.48 0.00", "O -1.48 -1.48 0.00", "O -0.98 0.98 -1.66", "O 0.98 -0.98 -1.66", "O 0.98 -0.98 1.66", "O -0.98 0.98 1.66"]}], "search": {"charges_tried": [-8, -7, -6, -5, -4, -3, -2, -1, 0, 1], "r2SCAN_relaxations_in_the_small_cell": 434, "r2SCAN_relaxations_in_the_main_cell": 37, "HSE06_relaxations": 28}, "host_crystal": {"lattice": "relaxed in r²SCAN", "primitive_cell_Å": ["0.0000 0.0000 2.9535", "4.5969 0.0000 0.0000", "0.0000 4.5969 0.0000"], "atoms_Å": ["Ti 0.0000 0.0000 0.0000", "Ti 2.2985 2.2985 1.4767", "O 1.4004 1.4004 0.0000", "O 3.1965 3.1965 0.0000", "O 0.8980 3.6989 1.4767", "O 3.6989 0.8980 1.4767"], "static_permittivity_in_r2SCAN_xx_yy_zz": ["taken as 300, since a polar vibration is very soft", "taken as 300, since a polar vibration is very soft", "taken as 300, since a polar vibration is very soft"], "supercells": {"small": {"atoms": 78, "nearest_image_Å": 9.7}, "main": {"atoms": 144, "nearest_image_Å": 12.8, "matrix": [[3, 0, 2], [-3, 2, 0], [-3, 0, 2]], "k_point": [0.23, -0.23, 0.25]}, "large": {"atoms": 324, "nearest_image_Å": 16.4}}}, "notes_on_the_results": {"notes_with_values_in_HSE06_unless_they_name_another_method": ["This host has a very soft polar vibration, so its defects' energies depend more than most on the cell and the lattice.", "v_Ti(0) has more of the host's atoms off their sites than at -4, so its further carriers may be held by the rearranged host as much as by the defect.", "As the cell gives it, v_Ti would also take the charge -5 within 0.3 eV of the conduction band. That isn't counted, as those electrons may be the host's own, and so may those of any level as near to that band.", "v_Ti(+1) has a state in which atoms of the host have joined or left their sites to take the further holes, which isn't counted. It would lie under the less positive charges for a Fermi level below 1.05 eV.", "In HSE06 the host traps a hole by itself, 0.20 eV from the band's edge, so a further one that a defect holds no more than 0.05 eV deeper isn't counted.", "In HSE06 the host traps an electron by itself, 0.10 eV from the band's edge, so a further one that a defect holds no more than 0.05 eV deeper isn't counted."]}, "run_times": ["search of many r²SCAN relaxations, four at a time, in the small cell, 10 runs (77 atoms): 297 to 2,470 s each on 16 vCPUs (AMD EPYC).", "r²SCAN relaxation, in the main cell, 38 runs: 44 to 302 s each on 8 vCPUs (AMD EPYC).", "HSE06 band edges, in the primitive cell (6 atoms): 9 s on 32 vCPUs (AMD EPYC).", "r²SCAN band edges, in the primitive cell, 2 runs (6 atoms): 6 to 11 s each on 32 vCPUs (AMD EPYC).", "HSE06 relaxation, in the main cell, 29 runs: 6 to 34 s each on one H100.", "r²SCAN relaxation, in the large cell: 66 s on 32 vCPUs (AMD EPYC).", "r²SCAN relaxation, in the large cell, 6 runs: 6 to 14 s each on one H100."]}